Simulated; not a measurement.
{"formula": "Sr2Pt2Cd", "space_group": "Immm", "property": "Bader charges", "method": {"name": "r²SCAN, with Bader's analysis of the density", "program": "our DFT code", "known_error": "In our tests on over 100 crystals, our DFT code's and VASP's mean charges of an element differed by 0.01 e in the median, and by about 0.3 e at most, in perchlorates, where our DFT code's match a calculation with all the electrons."}, "notes": ["A Bader charge is not an oxidation state: in a salt it's usually smaller, and in an alloy it also counts how the atoms share the space.", "Our own script averages the atoms' charges, and gives any maximum of the density on a bond between two like atoms of a non-metal or metalloid to those atoms.", "Electrons between the atoms, as in an electride, count as an atom's unless the density has a maximum there.", "The values leave out spin–orbit coupling."], "values": {"mean_charges_e": {"Sr": 1.34, "Pt": -1.31, "Cd": -0.05}, "mean_basin_volumes_Å3": {"Sr": 19.4, "Pt": 30.4, "Cd": 24.9}}, "structure": {"cell": {"a": 4.552, "b": 5.966, "c": 9.168}, "sites": [["Sr", "4i", 0, 0, 0.2996], ["Pt", "4g", 0, 0.2726, 0], ["Cd", "2b", 0, 0.5, 0.5]], "relaxed_in": "r²SCAN", "starting_structure": "a measured one from the Crystallography Open Database"}, "ground_state": {"method": "r²SCAN", "program": "our DFT code", "energy_above_hull_meV_per_atom": 1, "magnetic_order": "none"}, "run_times": {"this_property": ["Our DFT code, r²SCAN single point with Bader charges (5 atoms, 756 k-points): 15 s on 4 vCPUs (AMD EPYC)."]}}